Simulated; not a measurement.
{"formula": "Mg4CuAu3", "space_group": "R-3m", "property": "relaxed structure and formation energy", "method": {"name": "r²SCAN", "program": "dft", "known_error": "On alloys and other crystals with few anions or none in our tests, it missed measured formation enthalpies by 0.05 eV per atom and volumes by 1.5% on average. Its competing phases and elements may have used any of our builds. Put on one zero, their energies agreed within 0.13 meV per atom in nine of ten, but about one magnetic run in fifty ended in another state."}, "notes": ["A learned potential took the relaxation's first steps, and DFT finished it. No distortion of lower symmetry was looked for, except any that an order of spins or orbitals brings, so the crystal may be unstable against one.", "The values with spin–orbit coupling rest on a further run, with no atom moved. All the others leave it out.", "The hull is built from a list of measured and predicted phases of these elements, in the same method. Most of those were relaxed by a learned potential and then loosely by DFT, which in a few left the potential's cell as it was.", "In our tests the cohesive energies of 22 transition metals missed by 0.4 eV per atom on average, and a compound carries its elements' errors in proportion.", "The states at the Fermi level are averaged over about 0.1 eV.", "A label such as Mg1 counts that element's sites, in the structure's order.", "The formation energy is relative to hcp Mg, fcc Cu and fcc Au.", "Our list of phases has no other structure of this formula, so none was compared."], "values": {"formation_energy_eV_per_atom": -0.48, "energy_above_hull_meV_per_atom": 22, "cohesive_energy_eV_per_atom": 3.11, "band_gap_eV": 0.0, "states_at_fermi_level_per_eV_per_atom": 0.28, "unenhanced_sommerfeld_coefficient_mJ_per_K2_per_mol_of_atoms": 0.65, "density_g_per_cm3": 9.2, "volume_Å3_per_atom": 16.95, "magnetic_order": "none", "formation_energy_with_spin_orbit_eV_per_atom": -0.489, "band_gap_with_spin_orbit_eV": 0.0, "states_at_fermi_level_with_spin_orbit_per_eV_per_atom": 0.28, "dimensions_of_bonding": 3, "is_polar": false, "nearest_neighbours_Å": {"Mg–Au": 2.72, "Mg–Cu": 2.8}, "neighbours": {"Mg1": "1 Cu at 2.80 Å, 7 Au (3 at 2.80, 3 at 2.82 and 1 at 2.91 Å) and 6 Mg (3 at 3.23 and 3 at 3.25 Å)", "Mg2": "5 Au (1 at 2.72, 3 at 2.77 and 1 at 2.81 Å), 3 Cu at 2.80 Å and 6 Mg at 3.23 Å", "Cu": "8 Mg at 2.80 Å and 6 Au at 3.19 Å", "Au1": "8 Mg (6 at 2.80 and 2 at 2.81 Å) and 6 Au at 3.29 Å", "Au2": "8 Mg at 2.72 to 2.91 Å, 3 Cu at 3.19 Å and 3 Au at 3.29 Å"}, "lowest_mixture_of_other_formulas": [{"formula": "MgAu", "space_group": "Pm-3m", "share_of_atoms": 0.562, "formation_energy_eV_per_atom": -0.61, "structure_is_from": "the Materials Project"}, {"formula": "Mg5Au3", "space_group": "I4/mcm", "share_of_atoms": 0.25, "formation_energy_eV_per_atom": -0.542, "structure_is_from": "Alexandria"}, {"formula": "MgCu2", "space_group": "Fd-3m", "share_of_atoms": 0.188, "formation_energy_eV_per_atom": -0.126, "structure_is_from": "the Materials Project"}], "energy_above_that_mixture_meV_per_atom": 22}, "structure": {"cell": {"a": 4.571, "c": 22.484}, "sites": [["Mg", "6c", 0, 0, 0.1244], ["Mg", "6c", 0, 0, 0.3748], ["Cu", "3a", 0, 0, 0], ["Au", "3b", 0, 0, 0.5], ["Au", "6c", 0, 0, 0.2537]], "relaxed_in": "r²SCAN", "before_relaxation": {"source": "a calculated one from the Alexandria database", "space_group": "R-3m", "cell": {"a": 4.613, "c": 22.843}, "sites": [["Mg", "6c", 0, 0, 0.1246], ["Mg", "6c", 0, 0, 0.3747], ["Cu", "3a", 0, 0, 0], ["Au", "3b", 0, 0, 0.5], ["Au", "6c", 0, 0, 0.2539]]}}, "notes_on_the_results": {"notes": ["The relaxed crystal is itself among the listed phases, one from Alexandria.", "No lower state came from starting with parallel spins."]}, "run_times": {"relaxation_and_ground_state": ["The learned potential PET-MAD, first guess at the structure, which DFT may not use (8 atoms): 12 s on 4 vCPUs (AMD EPYC).", "r²SCAN single point, 5 runs (8 atoms): from 8 s (64 k-points, spin-polarised) to 18 s (864 k-points) on 4 vCPUs (AMD EPYC), summing to 56 s.", "r²SCAN relaxation (8 atoms, 256 k-points, 4 steps): 14 s on 4 vCPUs (AMD EPYC).", "r²SCAN single point with band energies (8 atoms, 392 k-points, bands at 180 k-points): 8 s on 16 vCPUs (AMD EPYC).", "r²SCAN single point with density of states (8 atoms, 196 k-points, 1,568-point k-mesh for the density of states): 15 s on 4 vCPUs (AMD EPYC).", "r²SCAN+SOC single point with density of states (8 atoms, 196 k-points, 1,568-point k-mesh for the density of states): 13 s on 16 vCPUs (AMD EPYC).", "Together these used 12 vCPU-minutes."]}}